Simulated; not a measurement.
{"formula": "SrCuRuO6", "space_group": "C2", "property": "effective masses", "method": {"name": "r²SCAN without spin–orbit coupling or phonons, as the bare bands' conductivity masses, averaged over each edge's carriers at 300 K", "program": "The DFT code and BoltzTraP2 26.3.1", "known_error": "Our tests don't cover masses that fail their checks, or that are from a gap under 0.1 eV."}, "notes": ["Carrier masses, by BoltzTraP2 on the DFT code's bands in r²SCAN without spin–orbit coupling, whose gap is 0.07 eV. They are averaged over the carriers in all of a band edge's valleys at 300 K, with one relaxation time. Below, k is in the reciprocal axes of the conventional cell. The figures in these notes are only a guide, and aren't given as values.", "Values are capped at 50 mₑ. A heavier mass is only rough, and the interpolation's noise can make it far too light.", "The remaining notes are on the crystal's structure and ground state.", "r²SCAN can choose the wrong magnetic order, or give one to a crystal that really has none."], "caution": "Some of these results are doubtful; see the notes after them.", "values": {"electron_mass_mₑ": null, "hole_mass_mₑ": null}, "structure": {"cell": {"a": 5.398, "b": 8.536, "c": 5.233, "beta": 94.99}, "sites": [["Sr", "2a", 0, 0, 0], ["Cu", "2b", 0, 0.6947, 0.5], ["Ru", "2b", 0, 0.3512, 0.5], ["O", "4c", 0.1151, 0.5367, 0.7014], ["O", "4c", 0.1596, 0.2449, 0.7494], ["O", "4c", 0.193, 0.8477, 0.6678]], "relaxed_in": "r²SCAN", "starting_structure": "a calculated one from the Alexandria database"}, "ground_state": {"method": "r²SCAN", "program": "dft", "energy_above_hull_meV_per_atom": 117, "magnetic_order": "ferromagnetic", "kind_of_order_is_decided_in_this_method": false}, "notes_on_the_results": {"notes": ["Electrons, whose edge lies at the zone-boundary point k = (0, 1, 0): 1.25 mₑ at 16° from c, 5.58 at 16° from the normal to the bc plane and 91 along b, with a harmonic mean of 3.03. Their density-of-states mass, that of one band with both spins which would hold as many carriers as all their valleys do, is 3.91 mₑ. At the edge's own wavevector, the next band of its spin lies 0.89 eV higher. Among the states within 0.1 eV of the edge, that vertical distance falls to about 0.79 eV. The other spin's edge lies about 0.30 eV higher.", "Holes, whose edge lies at the zone-boundary point k = (0, 1, 0): 1.54 mₑ along [10−1], 2.30 at 3° from [101] and 3.59 along b, with a harmonic mean of 2.20. Their density-of-states mass, that of one band with both spins which would hold as many carriers as all their valleys do, is 1.21 mₑ. At the edge's own wavevector, the next band of its spin lies 0.75 eV lower. Among the states within 0.1 eV of the edge, that vertical distance falls to about 0.55 eV. The other spin's edge lies about 0.44 eV lower.", "With a gap under 0.1 eV the masses are unsure, since a slight error in the levels could close it, or change a light mass greatly.", "The remaining notes are on the crystal's structure and ground state.", "The magnetic order is undecided, since the lowest states are too close to rank with confidence.", "The gap depends on the order: in r²SCAN and on the same k-points, another state, with opposed spins and no net moment, has a gap of 0.32 eV.", "Without a U, the gap in r²SCAN of a compound with moments on an open d shell can be several times too narrow.", "The ground state leaves out spin–orbit coupling, which is strong on Ru, and can change or remove the moments, and with them the order and any gap."]}, "run_times": {"this_property": ["r²SCAN single point with band energies, 5 runs (9 atoms, 960 k-points, spin-polarised): from 34 s (bands at 129 k-points) to 49 s (bands at 320 k-points) on 16 vCPUs (AMD EPYC), summing to 3.4 min.", "BoltzTraP2, band interpolation and Boltzmann transport (9 atoms, 4 bands, 644 irreducible k-points): 9 s on 4 vCPUs (AMD EPYC).", "Together these used 56 vCPU-minutes."]}}